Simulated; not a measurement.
{"formula": "AgHg2AlS4", "space_group": "I-42m", "property": "point defect", "of": {"defect": "Sr on Ag's site"}, "method": {"name": "HSE06 supercell at one k-point, with the atoms held where r²SCAN left them after a search in PBEsol, and corrected for its size", "program": "VASP 6.6.1, with our DFT code for the band gap and the permittivities, and pydefect 0.10.1 for the correction", "known_error": "Twenty donors' levels were 0.13 eV from measured ones on average, but the eight deeper than 0.1 eV were 0.3 off and the worst 1.2."}, "notes": ["Charges from +1 to −1 were calculated, in a supercell of 48 atoms whose images lie 10.8 Å apart. There, at one mean-value k-point, away from Γ, VASP relaxed eight defect structures with PBEsol, and then, with r²SCAN, the best at each charge that the defect held. A relaxation stops, often at its first step in the second functional, once it is predicted to gain under 4 meV more in the first or 8 meV in the second, and that gain is counted. One that runs out of steps may have up to 50 meV left. The size correction (after Kumagai and Oba) uses a static permittivity of 12.3 to 17.8 by axis.", "Only the nearest neighbours are listed, so longer bonds may be left out.", "A shallow level's depth isn't the hybrid's own, since the model takes its mass and permittivity from the study in r²SCAN.", "The remaining notes are on the crystal's structure and ground state.", "r²SCAN puts Cu's and Ag's filled d levels too high, so such a compound's gap is typically 0.6 to 1.1 eV too narrow, and can close."], "caution": "Some of these results are doubtful; see the notes after them.", "structure": {"cell": {"a": 5.837, "c": 11.056}, "sites": [["Ag", "2a", 0, 0, 0], ["Hg", "4d", 0, 0.5, 0.25], ["Al", "2b", 0, 0, 0.5], ["S", "8i", 0.2283, 0.2283, 0.3865]], "relaxed_in": "r²SCAN", "starting_structure": "a calculated one, made by putting other elements into a structure from the Materials Project or the Crystallography Open Database and relaxing it with the learned potential PET-OMat"}, "values": {"host_band_gap_eV": 1.57, "stable_charges": [1, 0], "transition_levels": [{"charges": "+1/0", "above_valence_band_eV": 1.57, "below_conduction_band_eV": 0.0, "kind": "shallow donor"}]}, "ground_state": {"method": "r²SCAN", "program": "our DFT code", "energy_above_hull_meV_per_atom": 22, "magnetic_order": "none"}, "notes_on_the_results": {"notes": ["VASP then ran HSE06 on two of the defect's structures and on the perfect cell, with the atoms held. Those are the states that were stable in r²SCAN or might become so, and the hybrid hasn't tested any other charge. The valence-band top is the perfect cell's highest level, moved by r²SCAN's step from its k-point to the true top, and the gap of 1.6 eV is HSE06's by our DFT code. These values leave out spin–orbit coupling, which narrows the ground state's gap by 0.03 eV.", "As the Fermi level rises through the gap, the defect's charge goes from +1 to 0. (+1/0) is shallow: no deeper state of its electron was found, and a hydrogen-like model with a calculated band mass of 0.16 free-electron masses binds it by under 0.01 eV. No negative state was found to be stable in the gap.", "Counting from the valence-band top, the study from r²SCAN's energies, in the same gap, has (+1/0) shallow, under 0.01 eV from the conduction-band bottom by a hydrogen-like model.", "At a charge of +1, it has 4 S at 2.84 Å, where Ag had 4 S at 2.57 Å.", "In HSE06 some of the charge is in a band at a charge of 0, so that state is left out.", "At a charge of −1 the extra electrons spread widely from each of the search's usual starting structures that settled in PBEsol, whose conduction band lies too low. So three distorted starting structures were relaxed again at a k-point where that band lies 0.63 eV higher. The lowest structure that kept those electrons localised wasn't the best at that charge back at the usual k-point. A DX centre isn't ruled out.", "These further numbers aren't settled. A state at a charge of 0 isn't counted, since some of the charge is in a band. If it is counted, then by HSE06's own states, at +1 and 0, (+1/0) lies 0.77 eV inside the conduction band. The energy of so spread an electron depends on the cell. At its one k-point, the perfect crystal's lowest empty level lies 0.98 eV above the conduction-band bottom, and the electron gains up to 0.12 eV by exchange with itself."]}, "run_times": {"this_property": ["Our DFT code, HSE06 single point with band energies (8 atoms, 75 k-points, bands at 2 k-points): 39 s on 16 vCPUs (AMD EPYC).", "Our DFT code, r²SCAN single point with band energies (8 atoms, 5×5×5 k-mesh, bands at 4 k-points): 10 s on 4 vCPUs (AMD EPYC).", "Our DFT code, r²SCAN DFPT Γ-point phonons, permittivity and Born charges with their ground state (8 atoms, 147 k-points, 8×8×8 k-mesh for the density and further k-points of its own for the field's response): 38 s on 16 vCPUs (AMD EPYC).", "Our DFT code, r²SCAN DFPT Γ-point phonons with their ground state (8 atoms, 432 k-points): 45 s on 16 vCPUs (AMD EPYC).", "pydefect, finite-size charge corrections, 9 runs: 2 to 3 s each on 4 vCPUs, summing to 19 s.", "Its runs, timed or not, include those on the perfect crystal, and the semilocal search for the defect's structures."]}}